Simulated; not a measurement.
{"formula": "NdSe2", "space_group": "P2_1/c", "property": "electronic permittivity and Born charges", "method": {"name": "HSE06 perturbation theory, with the ions held, on the structure from r²SCAN+rVV10", "program": "our DFT code", "known_error": "In our tests of HSE06 on 19 crystals without moments, the electronic permittivity was typically 2% from the measured one, and at worst 35% too low, but no tested crystal had 4f in the core."}, "notes": ["The structure's stability wasn't tested in HSE06.", "The remaining notes are on the crystal's structure and ground state.", "Nd is calculated as trivalent, with its 4f electrons held in the core, so their moment and levels are left out. Its PAW file is pslibrary's, regenerated with an added f projector that was set by agreement with VASP."], "caution": "Some of these results are doubtful; see the notes after them.", "values": {"electronic_permittivity": null, "refractive_index": null, "principal_refractive_indices": null, "birefringence": null, "reflectance_below_the_gap": null, "electronic_polarisability_Å3_per_formula_unit": null, "electronic_permittivity_tensor": null, "born_charges_e": null}, "structure": {"cell": {"a": 8.479, "b": 4.178, "c": 8.383, "beta": 90.11}, "sites": [["Nd", "4e", 0.2255, 0.2216, 0.3733], ["Se", "4e", 0.1318, 0.7434, 0.1252], ["Se", "4e", 0.498, 0.6826, 0.3822]], "relaxed_in": "r²SCAN+rVV10", "starting_structure": "a calculated one from the Materials Project"}, "ground_state": {"method": "r²SCAN+rVV10", "program": "our DFT code", "energy_above_hull_meV_per_atom": 0, "magnetic_order_without_4f_moments": "none"}, "notes_on_the_results": {"notes": ["The numbers that follow are only as calculated, and are too unsure to count as results. The response to a field didn't converge with the k-points of our usual mesh, and no finer one was run.", "Electronic permittivity ε∞, with the ions held: 11.13 along b, and from 7.91 to 13.85 in the plane of a and c, with a mean of 10.96. Well below the gap and above the vibrations, the mean gives a refractive index of 3.311, and the birefringence is 0.909.", "Born charges in e, as means over directions: Nd +4.11, Se1 −2.67 (principal values −3.03, −2.80 and −2.18), Se2 −1.44 (principal values −3.63, −2.03 and +1.33).", "Where the gap without exact exchange is narrow or closed, as it is here, HSE06's electronic permittivity can be far off.", "The remaining notes are on the crystal's structure and ground state.", "Learned potentials relaxed some other structures of this formula and put them higher, and DFT didn't calculate them, so one may still be lower.", "In r²SCAN+rVV10, a gap as narrow as this crystal's is often half the real one, or less."]}, "run_times": {"this_property": ["Our DFT code, HSE06 single point (12 atoms, 36 k-points): 2.8 min on 16 vCPUs (Intel Xeon).", "Our DFT code, HSE06 DFPT permittivity and Born charges with their ground state (12 atoms, 36 k-points): 26 min on 32 vCPUs (Intel Xeon).", "Our DFT code, r²SCAN DFPT permittivity and Born charges with their ground state, 2 runs (12 atoms): 47 s (36 k-points) and 3.8 min (72 k-points, 144-point k-mesh for the field's response in a reduced basis) on 16 vCPUs.", "Our DFT code, r²SCAN DFPT permittivity and Born charges with their ground state (12 atoms, 300 k-points, 3,168-point k-mesh for the field's response in a reduced basis): 21 min on 32 vCPUs (Intel Xeon).", "Together these used 27 vCPU-hours."]}}